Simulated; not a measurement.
{"material": "amorphous Zn₀.₈La₀.₂O₁.₁ on GaN", "family": "amorphous insulators on GaN and silicon carbide", "design": {"channel": "GaN", "host": "Zn", "guest": "La", "share": 0.2, "nitrogen": 0}, "what": "one cell of amorphous Zn₀.₈La₀.₂O₁.₁", "formula": "La12Zn48O66", "method": "Quenched from the melt with the learned potential PET-MAD, which also gave the vibrations, and relaxed with its cell in r²SCAN (our DFT code). The gap with vibrations is from one snapshot, so its difference from the gap at rest is noisy. A gap is at Γ. It passes over one filled level for every 20 anions, and up to as many empty ones that are spread over fewer than ten atoms. The optical permittivity is from r²SCAN in VASP.", "check_against_measurements": {"summary": "Barriers for holes were compared with 18 photoemission values from three groups, mostly of simple oxides on GaN. A change of insulator within one group's values was 0.63 eV off, against 1.03 eV for predicting no change, but among the metal oxides alone it was hardly better than predicting no change. Barriers for electrons failed the same check (1.6 eV off, no better than no change), and oxynitrides, the interface's own dipole and the other properties are unchecked.", "properties": {"barrier for holes": {"bar": "missed, with an error in a change of 0.63 eV, where 0.5 was allowed and predicting no change gives 1.03", "least_change_taken_as_resolved": "0.65 eV"}}, "failed": {"barrier for electrons": "an error in a change of 1.63 eV, against a bar of 0.50 and 1.60 for predicting no change"}}, "known_limit": "Against 12 measured cases on GaN and SiC, ten of this method's conduction edges were within about 0.8 eV, as often high as low. MgO's was about 3 eV too low, and that of an oxide of Al and Ti 1.5 eV too high. So a change in the barrier for electrons between insulators was no better than predicting none.", "caveats": ["By our own rule, a cell is partly crystallised if its cations' strongest Bragg peak is over half a perfect crystal's. Glassy ones have 0.15 to 0.4 of it, and some lie between.", "The hybrid's gaps of these glasses can miss those of real films by about 2 eV either way. Silica's is 9.9 eV against a measured 8.9 (Afanas'ev and Stesmans, 2000), and MgO's barriers on GaN are 2.3 eV for holes and 0.1 for electrons, against a measured 1.2 and 2.8 (Supardan and colleagues, 2019)."], "quench_ps": 15.0, "partly_crystallised": false, "density_g_cm3": 5.671, "optical_permittivity_zz": 4.196, "gap_ev": {"r2scan": 1.998, "hse06": 3.141, "dielectric_dependent_pbe0": 3.757, "dielectric_dependent_pbe0_with_vibrations": 3.521}, "cations": {"La": {"anions_around": 6.5, "median_bond_angstrom": 2.472}, "Zn": {"anions_around": 3.979, "median_bond_angstrom": 1.982}}, "largest_force_left_ev_angstrom": 0.025, "structure_from_learned_potential": {"lattice_angstrom": [[12.028, 0.0, 0.0], [0.0, 12.028, 0.0], [0.0, 0.0, 12.028]], "sites_fractional": [["Zn", 0.3708, 0.1974, 0.7108], ["O", 0.9319, 0.3603, 0.2975], ["O", 0.0867, 0.8873, 0.7917], ["O", 0.609, 0.1349, 0.4961], ["O", 0.9766, 0.1174, 0.2107], ["O", 0.0342, 0.8729, 0.0457], ["O", 0.1781, 0.6682, 0.068], ["Zn", 0.9439, 0.6346, 0.5589], ["O", 0.8815, 0.7819, 0.2601], ["Zn", 0.9152, 0.1779, 0.9162], ["O", 0.448, 0.0262, 0.1341], ["O", 0.6018, 0.8953, 0.9803], ["O", 0.3296, 0.6975, 0.4945], ["O", 0.4521, 0.8981, 0.62], ["Zn", 0.8052, 0.0029, 0.7354], ["O", 0.662, 0.4539, 0.0828], ["Zn", 0.1832, 0.1113, 0.5608], ["Zn", 0.6294, 0.6717, 0.6479], ["Zn", 0.9077, 0.594, 0.9693], ["Zn", 0.5509, 0.2246, 0.8789], ["O", 0.9647, 0.5019, 0.6404], ["Zn", 0.2142, 0.5215, 0.3344], ["Zn", 0.2198, 0.9792, 0.7572], ["La", 0.6736, 0.4628, 0.4788], ["Zn", 0.2917, 0.4, 0.0832], ["Zn", 0.264, 0.7639, 0.3508], ["Zn", 0.6438, 0.1328, 0.6546], ["Zn", 0.8577, 0.8997, 0.5156], ["O", 0.1939, 0.4145, 0.4486], ["La", 0.2371, 0.1673, 0.9401], ["La", 0.038, 0.301, 0.153], ["Zn", 0.0181, 0.7526, 0.3476], ["Zn", 0.4582, 0.3416, 0.2718], ["O", 0.189, 0.4306, 0.1993], ["Zn", 0.9085, 0.1397, 0.586], ["Zn", 0.1032, 0.2685, 0.7221], ["La", 0.5797, 0.9434, 0.4775], ["O", 0.8453, 0.0226, 0.8865], ["O", 0.8625, 0.1008, 0.4256], ["O", 0.8061, 0.9653, 0.117], ["Zn", 0.0711, 0.4174, 0.9007], ["O", 0.1634, 0.3348, 0.0002], ["La", 0.4883, 0.668, 0.3557], ["O", 0.9781, 0.3, 0.8273], ["Zn", 0.9011, 0.5218, 0.2655], ["O", 0.7988, 0.7067, 0.0187], ["La", 0.166, 0.7302, 0.8804], ["O", 0.5733, 0.6169, 0.9607], ["O", 0.6727, 0.9609, 0.6604], ["O", 0.3713, 0.4931, 0.9786], ["Zn", 0.5627, 0.9051, 0.1497], ["Zn", 0.8863, 0.8222, 0.0977], ["O", 0.5192, 0.1283, 0.7536], ["La", 0.5086, 0.9276, 0.792], ["La", 0.3869, 0.6731, 0.0795], ["O", 0.3274, 0.9884, 0.8792], ["O", 0.1808, 0.4065, 0.7645], ["O", 0.4396, 0.3134, 0.1101], ["Zn", 0.5298, 0.4234, 0.7056], ["Zn", 0.0097, 0.1135, 0.3672], ["O", 0.3599, 0.7463, 0.8982], ["Zn", 0.6763, 0.6296, 0.1184], ["Zn", 0.7158, 0.0095, 0.9853], ["Zn", 0.0607, 0.8709, 0.6283], ["O", 0.7938, 0.1736, 0.701], ["O", 0.8547, 0.5652, 0.4472], ["O", 0.2045, 0.1415, 0.7432], ["Zn", 0.1536, 0.8105, 0.1445], ["Zn", 0.7413, 0.2148, 0.4416], ["La", 0.7763, 0.1441, 0.1943], ["Zn", 0.9948, 0.9573, 0.9004], ["O", 0.6333, 0.1544, 0.0079], ["O", 0.0525, 0.5958, 0.309], ["O", 0.0419, 0.5749, 0.8816], ["Zn", 0.6646, 0.4239, 0.2365], ["Zn", 0.6686, 0.5315, 0.8596], ["O", 0.7401, 0.5723, 0.2613], ["O", 0.3312, 0.1925, 0.5585], ["La", 0.9987, 0.3932, 0.4707], ["O", 0.3139, 0.8453, 0.1412], ["Zn", 0.6663, 0.7564, 0.9337], ["O", 0.3166, 0.6304, 0.2733], ["O", 0.5999, 0.7435, 0.7795], ["Zn", 0.3254, 0.4279, 0.8332], ["Zn", 0.2602, 0.2749, 0.4262], ["O", 0.4103, 0.5368, 0.7291], ["O", 0.6777, 0.5186, 0.6889], ["Zn", 0.0954, 0.5624, 0.1477], ["O", 0.3953, 0.8793, 0.3819], ["Zn", 0.3367, 0.9537, 0.0324], ["O", 0.9842, 0.7786, 0.5158], ["O", 0.5599, 0.7388, 0.18], ["Zn", 0.7819, 0.6897, 0.3721], ["O", 0.5404, 0.3528, 0.5671], ["O", 0.6803, 0.2824, 0.3049], ["Zn", 0.0961, 0.5376, 0.7195], ["Zn", 0.8025, 0.397, 0.0291], ["O", 0.5925, 0.3792, 0.853], ["O", 0.1625, 0.1341, 0.3918], ["O", 0.9297, 0.9781, 0.6281], ["O", 0.5254, 0.4744, 0.3201], ["O", 0.1406, 0.8507, 0.3029], ["O", 0.6127, 0.6545, 0.4971], ["O", 0.8641, 0.2549, 0.0522], ["Zn", 0.4661, 0.65, 0.8325], ["Zn", 0.3143, 0.6171, 0.6268], ["O", 0.0466, 0.222, 0.5783], ["Zn", 0.0586, 0.0285, 0.1071], ["La", 0.8231, 0.3712, 0.7283], ["O", 0.639, 0.9856, 0.2741], ["La", 0.3043, 0.0246, 0.2818], ["O", 0.9493, 0.4948, 0.1003], ["O", 0.0518, 0.1007, 0.9569], ["O", 0.2181, 0.0667, 0.1142], ["Zn", 0.3252, 0.8573, 0.5397], ["O", 0.3915, 0.2193, 0.3419], ["O", 0.8155, 0.4821, 0.8932], ["Zn", 0.476, 0.2285, 0.4885], ["O", 0.7449, 0.8364, 0.434], ["Zn", 0.5011, 0.1668, 0.098], ["Zn", 0.769, 0.8971, 0.2735], ["O", 0.3841, 0.2757, 0.852], ["O", 0.8107, 0.3334, 0.53], ["Zn", 0.5218, 0.4257, 0.0018], ["O", 0.1818, 0.6673, 0.6971], ["O", 0.2014, 0.9481, 0.5937]]}, "structure_after_r2scan": {"lattice_angstrom": [[11.71, 0.16, 0.078], [0.16, 11.689, -0.074], [0.078, -0.074, 12.542]], "sites_fractional": [["Zn", 0.3614, 0.1966, 0.7136], ["O", 0.9473, 0.3584, 0.2976], ["O", 0.0894, 0.8856, 0.8075], ["O", 0.6121, 0.1344, 0.5003], ["O", 0.9492, 0.096, 0.2176], ["O", 0.0197, 0.8743, 0.0562], ["O", 0.177, 0.6706, 0.0693], ["Zn", 0.9419, 0.6328, 0.5486], ["O", 0.8787, 0.803, 0.2676], ["Zn", 0.917, 0.1803, 0.9161], ["O", 0.4703, 0.0242, 0.1322], ["O", 0.5757, 0.9019, 0.947], ["O", 0.3137, 0.6878, 0.4907], ["O", 0.4825, 0.8254, 0.6127], ["Zn", 0.8137, 0.0018, 0.7404], ["O", 0.6616, 0.4529, 0.0885], ["Zn", 0.1844, 0.0959, 0.5592], ["Zn", 0.6055, 0.6862, 0.6315], ["Zn", 0.9028, 0.6012, 0.9695], ["Zn", 0.544, 0.2342, 0.8667], ["O", 0.9595, 0.5026, 0.6367], ["Zn", 0.2089, 0.519, 0.3241], ["Zn", 0.217, 0.98, 0.7671], ["La", 0.6714, 0.4518, 0.4757], ["Zn", 0.2903, 0.402, 0.0714], ["Zn", 0.2507, 0.7654, 0.3637], ["Zn", 0.6493, 0.1364, 0.65], ["Zn", 0.8735, 0.893, 0.536], ["O", 0.1931, 0.4101, 0.4347], ["La", 0.2446, 0.155, 0.9515], ["La", 0.0462, 0.2895, 0.1527], ["Zn", 0.0162, 0.7584, 0.345], ["Zn", 0.4462, 0.3386, 0.2687], ["O", 0.1913, 0.4302, 0.1908], ["Zn", 0.9167, 0.1309, 0.5899], ["Zn", 0.1039, 0.2686, 0.7232], ["La", 0.5884, 0.9397, 0.4757], ["O", 0.8397, 0.0246, 0.8889], ["O", 0.8734, 0.0676, 0.4359], ["O", 0.7477, 0.9579, 0.105], ["Zn", 0.0681, 0.4158, 0.8984], ["O", 0.1613, 0.3336, 0.9948], ["La", 0.4849, 0.6668, 0.3541], ["O", 0.9732, 0.3006, 0.8253], ["Zn", 0.9035, 0.5191, 0.2665], ["O", 0.7918, 0.7145, 0.0256], ["La", 0.1692, 0.7291, 0.8904], ["O", 0.5673, 0.6188, 0.9689], ["O", 0.6814, 0.9586, 0.6593], ["O", 0.3676, 0.5008, 0.9725], ["Zn", 0.5999, 0.9121, 0.1776], ["Zn", 0.8655, 0.8343, 0.1143], ["O", 0.519, 0.1307, 0.7434], ["La", 0.5146, 0.9249, 0.7693], ["La", 0.3858, 0.6732, 0.0887], ["O", 0.3421, 0.9906, 0.8729], ["O", 0.1757, 0.4153, 0.7625], ["O", 0.4363, 0.3202, 0.1125], ["Zn", 0.5249, 0.4326, 0.6984], ["Zn", 0.0171, 0.0865, 0.3555], ["O", 0.3636, 0.7579, 0.9151], ["Zn", 0.6803, 0.6317, 0.1233], ["Zn", 0.6942, 0.014, 0.9677], ["Zn", 0.0827, 0.8394, 0.6431], ["O", 0.7985, 0.1727, 0.7011], ["O", 0.8583, 0.5567, 0.4413], ["O", 0.2047, 0.1435, 0.76], ["Zn", 0.152, 0.8154, 0.1455], ["Zn", 0.7498, 0.1955, 0.4311], ["La", 0.7589, 0.1505, 0.1724], ["Zn", 0.99, 0.9527, 0.9133], ["O", 0.6241, 0.168, 0.9903], ["O", 0.0517, 0.6022, 0.2965], ["O", 0.0386, 0.5798, 0.8817], ["Zn", 0.6634, 0.4242, 0.2364], ["Zn", 0.6692, 0.5571, 0.8333], ["O", 0.7407, 0.5765, 0.2618], ["O", 0.3277, 0.1866, 0.5634], ["La", 0.9997, 0.3832, 0.4702], ["O", 0.3092, 0.8666, 0.1195], ["Zn", 0.6569, 0.7585, 0.9428], ["O", 0.3106, 0.6385, 0.2714], ["O", 0.6109, 0.7189, 0.7842], ["Zn", 0.3206, 0.4316, 0.8336], ["Zn", 0.2557, 0.2609, 0.4276], ["O", 0.3983, 0.549, 0.7324], ["O", 0.6728, 0.5206, 0.6698], ["Zn", 0.0901, 0.5618, 0.1417], ["O", 0.3971, 0.88, 0.3899], ["Zn", 0.4064, 0.9206, 0.0029], ["O", 0.0018, 0.7738, 0.5117], ["O", 0.5601, 0.7475, 0.1843], ["Zn", 0.773, 0.6888, 0.3779], ["O", 0.5257, 0.3608, 0.5639], ["O", 0.6918, 0.2797, 0.3064], ["Zn", 0.0816, 0.5485, 0.7238], ["Zn", 0.8066, 0.4068, 0.0219], ["O", 0.5895, 0.3937, 0.8408], ["O", 0.1657, 0.1151, 0.3981], ["O", 0.9472, 0.9686, 0.6449], ["O", 0.522, 0.4692, 0.3198], ["O", 0.1403, 0.8614, 0.297], ["O", 0.6198, 0.6549, 0.482], ["O", 0.8669, 0.2575, 0.0499], ["Zn", 0.4608, 0.6506, 0.8417], ["Zn", 0.3025, 0.6235, 0.6272], ["O", 0.055, 0.2158, 0.5832], ["Zn", 0.0559, 0.029, 0.1122], ["La", 0.8201, 0.3745, 0.7242], ["O", 0.6593, 0.9998, 0.3024], ["La", 0.3106, 0.0229, 0.2643], ["O", 0.943, 0.4985, 0.0963], ["O", 0.053, 0.0971, 0.9666], ["O", 0.1916, 0.1196, 0.1448], ["Zn", 0.3392, 0.8491, 0.5408], ["O", 0.3951, 0.2126, 0.3461], ["O", 0.8084, 0.4918, 0.8878], ["Zn", 0.4716, 0.2284, 0.4903], ["O", 0.7586, 0.8357, 0.4526], ["Zn", 0.4957, 0.1721, 0.0878], ["Zn", 0.8096, 0.9386, 0.3289], ["O", 0.3776, 0.2758, 0.8541], ["O", 0.8131, 0.3149, 0.5263], ["Zn", 0.5324, 0.443, 0.9906], ["O", 0.164, 0.6865, 0.6945], ["O", 0.2181, 0.9386, 0.6112]]}, "run_times": ["r²SCAN and HSE06 on the channel's crystal in our DFT code (4 atoms): 11 s on 16 vCPUs (Intel Xeon).", "melt, quench and vibrations of the glass with PET-MAD, 6 runs (126 atoms): 1,980 to 3,028 s each on 4 vCPUs (AMD EPYC).", "r²SCAN relaxation of the glass in our DFT code, 6 runs (126 atoms): 146 to 790 s each on 16 vCPUs (AMD EPYC).", "levels of the glass in our DFT code, once with HSE06 and twice with dielectric-dependent PBE0, 6 runs (126 atoms): 514 to 876 s each on 16 vCPUs (AMD EPYC).", "melt and quench of the insulator on the channel with PET-MAD, 10 runs (303 atoms): 1,223 to 1,751 s each on 16 vCPUs (AMD EPYC).", "r²SCAN relaxation of the stack in our DFT code, 10 runs (393 atoms): 594 to 1,675 s each on 16 vCPUs (Intel Xeon)."]}